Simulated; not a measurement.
{"fragment": "cyclo[CH(SiI)CHCHCHCH]", "formula": "SiC5H5I", "face": "MnP-type RhSi(011)", "about": "Part of a network of reactions for the thermal atomic layer deposition of RhSi on itself. The slab was cut from the crystal at rev-vdW-DF2's lattice (a = 5.570, b = 3.107, c = 6.393 Å), and is 7.0 Å thick, with its lowest 50% of atoms held and Si outermost. In rev-vdW-DF2 it had the lowest surface energy of 38 endings of 9 low-index faces that aren't polar, each in its smallest cell, at chemical potentials midway between those of the film's equilibria with its two neighbouring solids. In rev-vdW-DF2's tests of this slab with Cl, CO and an adatom, a finer k-mesh than the energies' moved an energy of adsorption by up to 0.02 eV (1.2%), and more held layers by 0.05 eV (3.8%), where the percentages are of those energies' mean size. The film is taken to be this form of the crystal, though it may grow in another, or be amorphous.", "method": "Plane-wave PAW DFT. rev-vdW-DF2 made the structures and vibrations, from starts that learned potentials proposed, and r²SCAN+rVV10, optB88-vdW and RPBE are single points on those structures. optB88-vdW is close kin to rev-vdW-DF2, so their agreement shows little, and RPBE has no dispersion, so it binds large fragments too weakly. A star marks what is adsorbed. Each fragment is alone in its cell on a clean face, where a film that grows is crowded and rough. Energies are electronic, with no zero-point energy unless they say so. The slab is Rh48Si48, with its lowest 48 atoms held, in a cell of 1.58 nm² by 22.5 Å, with a dipole correction. Its k-mesh is 2×2 shifted for structures and 2×2 shifted for energies, which are extrapolated from a Gaussian smearing of 0.2 eV. Each energy had a search for lower electronic states. rev-vdW-DF2's also tested for a magnet, and the other methods have spin only where it found one. Free molecules and solids were relaxed in rev-vdW-DF2 too, in cells and meshes of their own, and each method has one cutoff for them and the slab. Atoms count as bonded within 1.22 times the sum of their covalent radii plus 0.1 Å, and hollows of different stacking aren't told apart. Wavenumbers are with the slab held still, so by the reduced mass the stretch of a bond to one of its atoms is too low, by up to about half where that atom is much the lighter.", "search": "The learned potential PET-MAD relaxed 112 starts, which were made by docking it at random sites. It then tried 96 changes to the lowest. Another learned potential relaxed 144 more starts. DFT relaxed 5 of the proposed structures.", "known_errors": ["Against 9 binding energies of H, O and small molecules on Ru, Rh and Ir, derived from measurements, the mean absolute error was 0.33 eV (29% of the mean size) in rev-vdW-DF2, 0.49 (43%) in r²SCAN+rVV10, 0.33 (29%) in optB88-vdW and 0.29 (25%) in RPBE. In rev-vdW-DF2, all of them were too strong. RPBE's error is mostly that of NH₃ and two alkanes, which it binds too weakly or not at all. In rev-vdW-DF2, 7 differences between them of over 0.2 eV (0.61 on average) were 25% off, and 100% had the right sign. So rev-vdW-DF2 missed our pass mark (0.2 eV and 25%, with differences under 50% off and 85% right in sign). Trends between faces are barely tested. No measured case had a halogen, a precursor or a large ligand, or was on Mo or a compound.", "A random 75 early fragments were searched again, about three times as hard and from another seed. In rev-vdW-DF2 that found a state over 0.1 eV lower (3% of a mean formation energy) in 6 of them, by at most 0.8 eV. The larger ones among them had had about 50 to 65 starts on PET-MAD, where later ones have 112."], "first_starts_that_became_something_else_on_PET-MAD": {"[I][Si]1[CH]2[CH][CH][CH][CH]21*": 18, "cyclo[CH(Si)CHCHCHCH]* + I*": 6, "[CH]1[CH][CH]2[Si][CH]2[CH]1* + I*": 2, "(Cp)* + I* + Si*": 1}, "formation_energy_eV": {"reaction": "HI(g) + SiH4(g) + 5 CH4(g) → cyclo[CH(SiI)CHCHCHCH]* + 10 H2(g)", "rev-vdW-DF2": 2.66, "r²SCAN+rVV10": 3.26, "optB88-vdW": 2.78, "RPBE": 5.2, "range": "2.54 eV, 73% of their mean size (0.60 eV without RPBE)", "signs": "agree"}, "in_rev-vdW-DF2": {"bonded": "I to 1 Rh; Si to 2 Rh; C to 1 Si (×2); C to 1 Rh", "bonds_to_the_slab_Å": {"I1–Rh(s)": [2.89], "Si2–Rh(s)": [2.31, 2.45], "C5–Si(s)": [1.95], "C7–Rh(s)": [2.49], "C11–Si(s)": [1.94]}, "own_bonds_Å": {"I1–Si2": 2.67, "Si2–C3": 1.94, "C3–C5": 1.58, "C5–C7": 1.51, "C7–C9": 1.38, "C3–C11": 1.55, "C9–C11": 1.51}, "bader_charge_e": -0.73, "bader_charges_e": {"I1": -0.33, "Si2": 1.3, "C3": -0.58, "C5": -0.58, "C7": -0.09, "C9": -0.09, "C11": -0.58}, "work_function_eV": {"clean": 4.84, "with_it": 4.4}, "d_band_centre_of_the_bonded_atoms_when_clean_eV": -2.06, "largest_move_of_a_slab_atom_Å": 0.24, "poses_and_their_eV_above_it_on_the_structures_mesh": [["I to 1 Rh; Si to 2 Rh; C to 1 Si (×2); C to 1 Rh", 0.0], ["I to 1 Si; Si to 2 Rh and 2 Si; C to 1 Si (×2); C to 1 Rh", 0.13], ["I to 1 Si; Si to 2 Rh; C to 1 Rh (×2); C to 1 Si", 0.34], ["I to 1 Rh; Si to 2 Rh; C to 1 Rh; C to 1 Si", 0.64]], "structure_Å": "I1 0.00 0.00 2.10; Si2 -1.02 -2.30 1.19; C3 0.03 -3.42 2.38; H4 -0.15 -3.19 3.44; C5 1.56 -3.22 2.05; H6 2.08 -2.63 2.82; C7 2.08 -4.63 1.89; H8 3.15 -4.86 1.92; C9 1.08 -5.57 1.97; H10 1.23 -6.65 1.99; C11 -0.28 -4.91 2.08; H12 -0.97 -5.39 2.78; Rh(s) 1.17 -0.43 -0.51; Rh(s) -0.34 -3.00 -0.90; Rh(s) -2.91 -1.97 -0.33; Si(s) 1.87 -2.62 0.23; Rh(s) 1.66 -5.00 -0.53; Si(s) -0.64 -5.24 0.20"}, "run_times": ["a search for a fragment's poses with the learned potential PET-MAD (108 atoms): 843 s on 16 vCPUs (AMD EPYC).", "relaxations with a learned potential, and not DFT (108 atoms): 16 s on one shared H100.", "rev-vdW-DF2 relaxation of a slab, 6 runs (96 to 108 atoms): 34 to 592 s each on 16 vCPUs (AMD EPYC, Intel Xeon).", "rev-vdW-DF2 single point on a slab, with a search for lower electronic states, 3 runs (96 to 108 atoms): 20 to 276 s each on 16 vCPUs (AMD EPYC).", "r²SCAN+rVV10 single point on a slab, with a search for lower electronic states, 2 runs (96 to 108 atoms): 98 to 289 s each on 16 vCPUs (AMD EPYC, Intel Xeon).", "optB88-vdW single point on a slab, with a search for lower electronic states, 2 runs (96 to 108 atoms): 34 to 45 s each on 16 vCPUs (AMD EPYC).", "RPBE single point on a slab, with a search for lower electronic states, 2 runs (96 to 108 atoms): 19 to 48 s each on 16 vCPUs (AMD EPYC, Intel Xeon).", "rev-vdW-DF2 force constants of an adsorbate by finite differences in the DFT code, 2 runs (108 atoms): 625 to 734 s each on 16 vCPUs (AMD EPYC)."]}